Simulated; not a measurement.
{"material": "amorphous SiO₂/largely crystalline HfO₂ with an oxide layer of 50% Mo and 50% Pm", "family": "dipole layers between amorphous silica and largely crystalline hafnia", "design": {"dopant": "Mo", "codopant": "Pm", "share": 50}, "added_cations_1e14_per_cm2": {"Mo": 3.63, "Pm": 3.63}, "method": "Learned potentials made this structure. NEP89 quenched the two films, and PET-MAD relaxed them, and then, with every mass set to 25 u, melted the middle of the stack at 5000 K, held it at 3200 K for 4.5 ps, cooled it to 1400 K in 9 ps and then to 100 K, and relaxed it. r²SCAN in our DFT code at 500 eV (PAW, Γ point, dipole correction) then relaxed it for up to 12 steps, towards 0.12 eV/Å. Atoms tagged 0 stayed where the potentials put them, and those tagged 2 moved as one body. The undoped stacks' and crystalline oxides' values were calculated beforehand in our DFT code, with the same PAW files. A threshold shift is the vacuum step of a blank, which is the same stack with a layer of HfO₂, less this stack's. The learned potential is poor for open 4f shells, so it melted La in place of Pm, and only the DFT relaxation tells the two apart. There Pm is trivalent, with its 4f electrons held in the core, so their levels are left out of the gap.", "check_against_measurements": "This method missed its check: for six elements, differences between mean shifts were 0.32 V off, where 0.25 was allowed and predicting no change gives 0.44. That supports a large change's direction, and not its size. The other quantities are unchecked. No measured shift was compared for Mo. No measured shift was compared for Pm.", "limits": "There is no silicon channel, gate metal or fixed charge, and the layer was put at the interface by hand. The potentials have no explicit long-range electrostatics. PET-MAD's energies favour large dipoles more than r²SCAN's do, so it probably exaggerates differences between layers. The slab's free faces can set its gap. The melt's height is fixed by an assumed volume for each oxide, which the added thickness mostly repeats.", "note": "This is one small glass. Its step scatters from glass to glass by 0.6 to 1.2 V, depending on the layer, so only the mean of many is a prediction. A state's shares are as our DFT code divides it among the atoms, and another division would give other shares.", "caution": "Some of these results are doubtful; see the notes after them.", "zero_of_the_shifts": "The blank only adds HfO₂ to HfO₂, which should shift nothing, yet its vacuum step lies 0.26 ± 0.05 V from that of the stack with no layer, for an unknown cause. So the zero of these shifts is unsure by about that much, and those from the blank were mostly more negative than the measured ones.", "threshold_shift_of_all_cells_V": {"mean": -0.366, "standard_error": 0.074, "cells": 124, "mean_from_the_stack_with_no_layer": -0.095}, "r2SCAN": {"vacuum_step_hafnia_less_silica_eV": -0.399, "slab_gap_eV": 2.533, "highest_filled_state_shares": {"Si": 0.0, "O": 0.95, "Hf": 0.04, "Pm": 0.0, "Mo": 0.0}, "lowest_empty_state_shares": {"Si": 0.0, "O": 0.36, "Hf": 0.02, "Pm": 0.02, "Mo": 0.6}, "threshold_shift_V": -1.005, "largest_force_left_eV_per_angstrom": 0.363, "dopants": {"Mo": {"effective_coordination_number": 4.27, "oxygen_bond_angstrom": 1.818, "share_of_its_oxygens_on_Si": 0.06, "share_of_its_oxygens_on_Hf": 0.53}, "Pm": {"effective_coordination_number": 5.42, "oxygen_bond_angstrom": 2.364, "share_of_its_oxygens_on_Si": 0.05, "share_of_its_oxygens_on_Hf": 0.74}}, "Si_O_Si_bridges": 46, "oxygens_on_one_Si": 4, "O_O_bonds": 0}, "structure_from_the_learned_potentials": {"cell_angstrom": [10.5, 10.5, 30.0], "elements": "Si O Si O O Si Si O Si O O O O Si O Si O O O O Si O Si O O Si Si Si O O O O Si O O Si O O O Si O O O Si O Si O O O O O O O Si Si O O O O O O O Si Si Si O Si O O Si O O O Hf O O O Hf Hf O Hf O O O O O O O O O O Hf O O O Hf O O O Hf O O O O O Hf O O O Hf O Hf O Hf Hf O Hf O O O O O Hf Hf O Hf Hf O O O Hf O Hf Hf O O Hf O O O Hf O Hf Hf Pm Pm Mo O O Pm O Pm O Mo O O Mo O O O O O O O O O O O Mo O", "tags": "00001100011011111111101000011110101011010100110101001100111000000000110012211121221212212221111111212211222122122122121112221111221221122122211111111111111111111111111111", "positions_angstrom": [[4.75, 7.036, 8.616], [2.42, 5.132, 5.871], [0.911, 1.338, 6.136], [9.968, 1.146, 5.366], [8.403, 0.458, 11.963], [7.383, 5.706, 9.32], [4.015, 5.354, 6.248], [6.361, 6.863, 8.826], [9.177, 10.267, 5.8], [10.38, 8.115, 9.992], [5.777, 0.623, 11.845], [8.077, 5.046, 7.969], [2.027, 3.834, 12.536], [4.344, 0.743, 11.047], [6.612, 4.575, 10.252], [0.494, 8.318, 11.496], [3.04, 4.326, 10.185], [7.864, 7.745, 13.065], [4.552, 0.93, 9.448], [2.203, 8.812, 9.199], [1.65, 4.656, 9.41], [4.184, 5.686, 7.857], [3.086, 8.505, 10.522], [8.884, 2.545, 8.081], [4.571, 6.675, 5.46], [6.017, 2.934, 6.223], [1.333, 4.062, 6.464], [7.104, 0.081, 11.058], [2.051, 7.872, 11.584], [7.002, 8.963, 10.885], [3.644, 9.818, 11.243], [9.097, 10.41, 7.44], [0.481, 3.604, 12.03], [2.568, 8.235, 5.479], [4.72, 4.213, 12.14], [8.727, 3.839, 7.108], [0.285, 9.866, 11.92], [7.108, 0.916, 9.662], [7.56, 3.459, 6.019], [7.337, 7.51, 11.568], [10.188, 4.301, 6.471], [7.152, 4.567, 13.008], [1.618, 2.688, 5.63], [0.97, 7.788, 8.832], [1.391, 6.224, 9.031], [9.959, 0.674, 11.446], [4.386, 8.223, 7.556], [0.163, 1.993, 11.992], [6.209, 0.022, 7.475], [9.86, 0.714, 9.845], [0.701, 8.116, 7.297], [10.209, 9.089, 5.279], [0.471, 4.147, 10.448], [3.33, 3.603, 11.61], [6.171, 10.5, 5.845], [0.667, 1.459, 7.735], [8.174, 6.573, 10.492], [7.003, 4.637, 15.633], [4.179, 7.406, 10.074], [5.818, 1.536, 5.384], [7.659, 10.104, 5.269], [1.819, 3.884, 7.986], [4.148, 8.184, 5.934], [5.887, 1.155, 8.585], [1.2, 8.951, 5.993], [4.926, 4.071, 5.831], [9.696, 1.158, 8.325], [5.078, 9.391, 5.344], [9.977, 4.241, 13.083], [6.144, 4.883, 11.793], [1.77, 10.483, 6.005], [5.759, 2.565, 7.794], [4.496, 8.105, 19.976], [4.341, 2.464, 24.306], [0.341, 9.468, 22.718], [6.467, 4.276, 20.918], [9.668, 9.134, 14.812], [5.776, 9.462, 20.667], [7.007, 7.714, 23.204], [4.476, 0.49, 20.366], [4.344, 5.963, 24.305], [3.198, 0.715, 24.728], [1.422, 2.416, 18.969], [5.64, 7.713, 24.676], [9.484, 7.676, 20.572], [0.343, 5.966, 22.718], [5.591, 9.467, 22.72], [9.422, 2.232, 18.63], [0.388, 4.214, 24.673], [8.117, 2.464, 22.915], [8.119, 5.965, 22.913], [2.643, 4.154, 19.205], [6.755, 7.72, 21.2], [6.762, 2.194, 18.911], [5.548, 4.585, 17.824], [5.676, 6.117, 20.534], [1.414, 5.875, 19.061], [1.566, 0.775, 21.059], [8.447, 4.215, 24.726], [0.062, 5.896, 20.562], [5.588, 2.466, 22.719], [3.199, 7.715, 24.727], [5.243, 0.167, 15.673], [6.893, 9.412, 18.987], [0.338, 2.463, 22.715], [9.593, 2.463, 24.302], [3.197, 4.215, 24.731], [8.763, 6.178, 14.898], [5.639, 4.213, 24.675], [9.595, 9.464, 24.306], [6.909, 0.713, 21.071], [9.592, 5.963, 24.303], [0.391, 0.716, 24.675], [8.59, 3.829, 14.52], [1.756, 4.215, 23.202], [2.869, 9.465, 22.916], [2.803, 0.841, 19.396], [5.591, 5.964, 22.718], [9.543, 0.68, 20.631], [1.502, 7.665, 21.084], [1.46, 4.18, 21.007], [8.449, 0.716, 24.73], [4.343, 9.465, 24.305], [7.006, 0.715, 23.204], [6.878, 6.648, 18.909], [0.225, 9.426, 20.574], [6.713, 6.342, 14.395], [10.34, 7.301, 12.548], [2.866, 2.465, 22.917], [2.87, 5.964, 22.916], [5.652, 2.372, 20.564], [5.639, 0.716, 24.677], [1.756, 0.714, 23.201], [2.701, 7.492, 19.262], [3.007, 4.572, 17.072], [8.118, 9.465, 22.922], [1.758, 7.714, 23.202], [8.292, 0.485, 16.962], [8.449, 7.712, 24.73], [0.39, 7.716, 24.674], [7.005, 4.214, 23.202], [9.438, 4.227, 20.379], [8.148, 0.657, 19.028], [0.036, 2.49, 20.492], [5.31, 8.454, 17.22], [10.268, 1.621, 16.482], [3.862, 1.104, 16.414], [3.434, 7.44, 17.483], [0.878, 7.028, 15.137], [8.053, 4.193, 18.114], [4.644, 2.804, 15.604], [7.539, 10.296, 14.88], [3.659, 2.191, 17.878], [4.616, 4.462, 16.345], [3.695, 10.278, 17.698], [6.009, 6.544, 11.997], [8.472, 7.73, 18.698], [8.655, 1.861, 14.573], [8.258, 8.093, 17.041], [3.49, 1.985, 11.562], [4.771, 5.776, 15.123], [3.847, 5.686, 19.884], [9.442, 6.233, 18.526], [1.788, 9.468, 19.23], [9.547, 3.719, 16.283], [9.483, 9.388, 18.863], [3.797, 2.918, 20.249], [2.322, 1.034, 15.607], [9.957, 7.451, 14.357], [6.339, 8.066, 15.213]]}, "structure_after_r2SCAN": {"cell_angstrom": [10.5, 10.5, 30.0], "elements": "Si O Si O O Si Si O Si O O O O Si O Si O O O O Si O Si O O Si Si Si O O O O Si O O Si O O O Si O O O Si O Si O O O O O O O Si Si O O O O O O O Si Si Si O Si O O Si O O O Hf O O O Hf Hf O Hf O O O O O O O O O O Hf O O O Hf O O O Hf O O O O O Hf O O O Hf O Hf O Hf Hf O Hf O O O O O Hf Hf O Hf Hf O O O Hf O Hf Hf O O Hf O O O Hf O Hf Hf Pm Pm Mo O O Pm O Pm O Mo O O Mo O O O O O O O O O O O Mo O", "tags": "00001100011011111111101000011110101011010100110101001100111000000000110012211121221212212221111111212211222122122122121112221111221221122122211111111111111111111111111111", "positions_angstrom": [[4.75, 7.036, 8.616], [2.42, 5.132, 5.871], [0.911, 1.338, 6.136], [9.968, 1.146, 5.366], [8.42, 0.401, 11.92], [7.38, 5.7, 9.301], [4.015, 5.354, 6.248], [6.361, 6.863, 8.826], [9.177, 10.267, 5.8], [10.414, 8.055, 10.056], [5.824, 0.561, 11.827], [8.077, 5.046, 7.969], [2.016, 3.818, 12.494], [4.371, 0.722, 11.062], [6.566, 4.591, 10.207], [0.509, 8.318, 11.578], [3.057, 4.318, 10.162], [7.8, 7.929, 12.894], [4.57, 0.888, 9.457], [2.186, 8.832, 9.208], [1.675, 4.672, 9.39], [4.184, 5.686, 7.857], [3.066, 8.507, 10.531], [8.884, 2.545, 8.081], [4.571, 6.675, 5.46], [6.017, 2.934, 6.223], [1.333, 4.062, 6.464], [7.139, 0.078, 10.972], [2.06, 7.834, 11.591], [7.019, 8.994, 10.642], [3.629, 9.819, 11.262], [9.097, 10.41, 7.44], [0.478, 3.628, 11.955], [2.568, 8.235, 5.479], [4.687, 4.308, 12.127], [8.727, 3.839, 7.108], [0.38, 9.912, 11.864], [7.128, 1.002, 9.64], [7.56, 3.459, 6.019], [7.321, 7.577, 11.418], [10.188, 4.301, 6.471], [7.123, 4.726, 12.906], [1.618, 2.688, 5.63], [0.97, 7.788, 8.832], [1.432, 6.233, 8.987], [9.983, 0.672, 11.43], [4.386, 8.223, 7.556], [0.141, 2.024, 11.944], [6.209, 0.022, 7.475], [9.853, 0.701, 9.83], [0.701, 8.116, 7.297], [10.209, 9.089, 5.279], [0.481, 4.155, 10.381], [3.338, 3.616, 11.598], [6.171, 10.5, 5.845], [0.667, 1.459, 7.735], [8.196, 6.568, 10.439], [6.935, 4.777, 15.506], [4.158, 7.419, 10.055], [5.818, 1.536, 5.384], [7.659, 10.104, 5.269], [1.819, 3.884, 7.986], [4.148, 8.184, 5.934], [5.887, 1.155, 8.585], [1.2, 8.951, 5.993], [4.926, 4.071, 5.831], [9.696, 1.158, 8.325], [5.078, 9.391, 5.344], [9.963, 4.352, 12.916], [6.086, 4.985, 11.725], [1.77, 10.483, 6.005], [5.759, 2.565, 7.794], [4.276, 8.267, 19.28], [4.136, 2.534, 23.734], [0.135, 9.537, 22.146], [6.283, 4.376, 20.323], [9.504, 9.558, 14.601], [5.554, 9.522, 20.105], [6.802, 7.783, 22.631], [4.283, 0.594, 19.827], [4.138, 6.032, 23.733], [2.992, 0.784, 24.156], [1.24, 2.487, 18.391], [5.435, 7.782, 24.104], [9.275, 7.817, 20.003], [0.138, 6.036, 22.146], [5.386, 9.536, 22.147], [9.233, 2.248, 18.182], [0.183, 4.283, 24.1], [7.912, 2.533, 22.342], [7.914, 6.034, 22.34], [2.425, 4.249, 18.678], [6.529, 7.758, 20.59], [6.564, 2.283, 18.395], [5.421, 4.713, 17.638], [5.484, 6.169, 19.82], [1.148, 5.946, 18.479], [1.383, 0.845, 20.492], [8.242, 4.284, 24.154], [-0.18, 5.939, 20.004], [5.383, 2.535, 22.147], [2.994, 7.784, 24.155], [5.033, 0.328, 15.105], [6.718, 9.476, 18.416], [0.132, 2.532, 22.143], [9.387, 2.532, 23.73], [2.991, 4.284, 24.158], [8.752, 6.287, 14.674], [5.433, 4.283, 24.103], [9.39, 9.533, 23.734], [6.701, 0.768, 20.493], [9.387, 6.032, 23.731], [0.186, 0.785, 24.103], [8.565, 3.996, 14.329], [1.551, 4.284, 22.63], [2.664, 9.535, 22.344], [2.624, 0.939, 18.828], [5.386, 6.033, 22.146], [9.34, 0.764, 20.213], [1.274, 7.754, 20.505], [1.256, 4.269, 20.443], [8.244, 0.786, 24.158], [4.138, 9.534, 23.732], [6.801, 0.784, 22.632], [6.553, 6.952, 18.153], [0.057, 9.545, 20.02], [6.728, 6.561, 14.269], [10.388, 7.514, 12.808], [2.661, 2.535, 22.345], [2.665, 6.033, 22.344], [5.42, 2.464, 20.012], [5.434, 0.785, 24.105], [1.55, 0.783, 22.628], [2.452, 7.574, 18.664], [3.001, 4.73, 16.613], [7.913, 9.534, 22.35], [1.552, 7.784, 22.629], [8.03, 0.6, 16.519], [8.244, 7.781, 24.157], [0.185, 7.785, 24.102], [6.8, 4.284, 22.629], [9.236, 4.208, 19.955], [7.934, 0.737, 18.608], [-0.136, 2.531, 19.975], [5.015, 8.651, 16.797], [10.045, 1.646, 16.096], [3.701, 1.31, 15.883], [3.185, 7.555, 16.902], [0.701, 7.545, 15.479], [7.899, 4.167, 17.758], [4.632, 2.998, 15.198], [7.33, 10.546, 14.506], [3.568, 2.32, 17.394], [4.659, 4.625, 16.035], [3.516, 10.434, 17.137], [5.972, 6.648, 11.84], [8.268, 7.854, 18.247], [8.578, 2.032, 14.266], [8.647, 7.972, 16.578], [3.582, 2.005, 11.579], [4.803, 6.04, 14.912], [3.578, 5.831, 19.377], [8.973, 6.146, 18.346], [1.588, 9.581, 18.646], [9.502, 3.8, 16.05], [9.261, 9.557, 18.39], [3.572, 3.033, 19.745], [2.103, 1.324, 15.175], [9.824, 7.799, 14.575], [6.444, 8.302, 15.081]]}, "notes_on_the_results": {"known_limit": "Where our DFT code holds a lanthanide's 4f shell in the core, it uses pslibrary's PAW files with an added f projector. That projector was set by agreement with VASP, so a repeat in VASP isn't wholly independent. "}, "run_times": ["melt and quench of 2 cells with the learned potential PET-MAD, 64 runs (170 atoms): 2,472 to 7,018 s each on 4 vCPUs (AMD EPYC, Intel Xeon).", "r²SCAN relaxation in our DFT code, 126 runs (170 atoms): 130 to 1,284 s each on 16 vCPUs (AMD EPYC, Intel Xeon).", "HSE06 single point in our DFT code, 4 runs (170 atoms): 498 to 1,972 s each on 16 vCPUs (AMD EPYC, Intel Xeon)."]}